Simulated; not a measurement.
{"formula": "Hf3NiAl3Si2", "space_group": "P-62m", "property": "Bader charges", "method": {"name": "r²SCAN, with Bader's analysis of the density", "program": "our DFT code", "known_error": "In our tests on over 100 crystals, our DFT code's and VASP's mean charges of an element differed by 0.01 e in the median, and by about 0.3 e at most, in perchlorates, where our DFT code's match a calculation with all the electrons."}, "notes": ["A Bader charge is not an oxidation state: in a salt it's usually smaller, and in an alloy it also counts how the atoms share the space.", "Our own script averages the atoms' charges, and gives any maximum of the density on a bond between two like atoms of a non-metal or metalloid to those atoms.", "Electrons between the atoms, as in an electride, count as an atom's unless the density has a maximum there.", "The values leave out spin–orbit coupling."], "structure": {"cell": {"a": 6.628, "c": 3.773}, "sites": [["Hf", "3f", 0.3974, 0, 0], ["Ni", "1a", 0, 0, 0], ["Al", "3g", 0.76, 0, 0.5], ["Si", "2d", "1/3", "2/3", 0.5]], "relaxed_in": "r²SCAN", "starting_structure": "a calculated one from the Alexandria database"}, "values": {"mean_charges_e": {"Hf": 1.38, "Ni": -3.24, "Al": 1.38, "Si": -2.52}, "mean_basin_volumes_Å3": {"Hf": 14.6, "Ni": 23.8, "Al": 8.7, "Si": 24.9}}, "ground_state": {"method": "r²SCAN", "program": "our DFT code", "energy_above_hull_meV_per_atom": 50, "magnetic_order": "none"}, "run_times": {"this_property": ["Our DFT code, r²SCAN single point with Bader charges (9 atoms, 832 k-points): 51 s on 4 vCPUs (AMD EPYC)."]}}